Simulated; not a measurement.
{"formula": "CoIr3", "space_group": "C2/m", "property": "Mössbauer parameters", "of": {"nucleus": "193Ir"}, "method": {"name": "r²SCAN", "program": "dft", "known_error": "These runs use the DFT code's usual PAW data, as the ground state did."}, "notes": ["The hyperfine field rests on the calculated magnetic order, leaves out its orbital and dipolar parts, which can be as large, and isn't given as a value. It has hardly been tested at this nucleus, and may be several times off.", "Spin–orbit coupling is left out, which can move the gradients at and beside Ir. In our tests it moved some heavy elements' by next to nothing, and Bi's in Bi₂Se₃ by over half.", "The gradients are those of the magnetic state, whose order, uneven filling of the orbitals or slight distortion can give a site a gradient or an asymmetry that the structure's symmetry forbids.", "Where the asymmetry is near 1, the signs and Vzz's axis say little.", "A range runs over a site's atoms, which the magnetic state makes differ.", "The remaining notes are on the crystal's structure and ground state.", "r²SCAN puts the magnetic metals Cr, Fe and Co too low in energy beside many of their compounds, so one that has been made can seem unstable, most of all where that element is among its competing phases.", "r²SCAN can give a metal moments that are too large, or that the real one lacks, and can choose the wrong order."], "caution": "Some of these results are doubtful; see the notes after them.", "values": {"sites": {"Ir1": {"isomer_shift_mm_per_s": 0.33, "quadrupole_splitting_mm_per_s": 1.1, "Vzz_1e21_V_per_m2": 7.1, "asymmetry": 0.13, "Vzz_axis": "at 32° to its shortest bond (to Ir)", "contact_hyperfine_field_T": null}, "Ir2": {"isomer_shift_mm_per_s": {"from": 0.43, "to": 0.45}, "quadrupole_splitting_mm_per_s": {"from": -0.28, "to": 0.41}, "Vzz_1e21_V_per_m2": {"from": -1.65, "to": 2.65}, "asymmetry": {"from": 0.26, "to": 0.85}, "contact_hyperfine_field_T": null}}, "mean_isomer_shift_mm_per_s": 0.4}, "structure": {"cell": {"a": 8.836, "b": 2.693, "c": 4.62, "beta": 100.29}, "sites": [["Co", "2a", 0, 0, 0], ["Ir", "2d", 0, 0.5, 0.5], ["Ir", "4i", 0.2507, 0, 0.7532]], "relaxed_in": "r²SCAN", "starting_structure": "a calculated one from the Alexandria database"}, "ground_state": {"method": "r²SCAN", "program": "dft", "energy_above_hull_meV_per_atom": 4, "magnetic_order": "antiferromagnetic"}, "notes_on_the_results": {"notes": ["The parameters are for atoms at rest. Velocities are for the γ ray of 73 keV. The splitting has the sign of eQVzz, for the ground level's tabulated quadrupole moment Q of +751 mb (Stone, IAEA, INDC(NDS)-0833, 2021). A site's number counts its element's sites in the structure's order.", "At Ir1 the calculation gives a contact hyperfine field of size 7.7 T.", "At Ir2, a coarser mesh of k-points changes the quadrupole splitting by 0.05 mm/s.", "At Ir2 the calculation gives a contact hyperfine field of size 11.6 T.", "By Löwdin's projections in the DFT code, Ir1's d orbitals hold 7.91 electrons, and dxy + dx²−y² − (dxz + dyz)/2 − dz² is +0.12, with z along the axis of Vzz; Ir2's d orbitals hold 7.90 electrons, and dxy + dx²−y² − (dxz + dyz)/2 − dz² is −0.09, with z along the axis of Vzz. These counts move charge from anions to cations, so they compare only between sites with like neighbours, and to about 0.03 electron. A positive imbalance makes Vzz more positive, but uneven p orbitals, which aren't counted, often outweigh it.", "The isomer shift is against Ir metal, from the density at the nucleus by a straight line that is fitted to the measured shifts of 7 sites. So few sites make the known error itself unsure, and five of them are complex ions, which we calculated in salts of our own choice."]}, "run_times": {"this_property": ["r²SCAN single point with electric field gradients (16 atoms, 816 k-points, spin-polarised): 4.8 min on 16 vCPUs (Intel Xeon).", "r²SCAN single point with electric field gradients on a coarser k-mesh as a check (16 atoms, 432 k-points, spin-polarised): 1.7 min on 16 vCPUs (Intel Xeon).", "r²SCAN single point (16 atoms, 1,080 k-points, spin-polarised): 2.2 min on 16 vCPUs (AMD EPYC).", "Together these used 2.4 vCPU-hours."]}}